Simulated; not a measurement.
{"formula": "Pd7In2Ga2", "space_group": "P-1", "property": "electric field gradients and quadrupole couplings", "method": {"name": "r²SCAN", "program": "our DFT code", "known_error": "In our tests on 74 crystals, 83 quadrupole couplings of various elements lay typically 10% from the measured ones, and within 25% four times in five, though small ones can be far off."}, "notes": ["The gradients are for atoms at rest. Vzz is the tensor's principal value of largest size. A coupling is the size of eQVzz/h, for the isotope's tabulated quadrupole moment Q (Stone, IAEA, INDC(NDS)-0833, 2021). A site's number counts its element's sites in the structure's order.", "Spin–orbit coupling is left out, which can move the gradients at and beside In. In our tests it moved some heavy elements' by next to nothing, and Bi's in Bi₂Se₃ by over half."], "caution": "Some of these results are doubtful; see the notes after them.", "values": {"sites": {"Pd1": {"Vzz_1e21_V_per_m2": -6.8, "asymmetry": 0.74, "isotope": "105Pd", "quadrupole_coupling_size_MHz": 108, "highest_NQR_line_MHz": 30.0}, "Pd2": {"Vzz_1e21_V_per_m2": 5.46, "asymmetry": 0.79, "isotope": "105Pd", "quadrupole_coupling_size_MHz": 87.2, "highest_NQR_line_MHz": 23.9}, "Pd3": {"Vzz_1e21_V_per_m2": 5.07, "asymmetry": 0.59, "isotope": "105Pd", "quadrupole_coupling_size_MHz": 80.9, "highest_NQR_line_MHz": 22.9}, "Pd4": {"Vzz_1e21_V_per_m2": -5.28, "asymmetry": 0.49, "isotope": "105Pd", "quadrupole_coupling_size_MHz": 84.3, "highest_NQR_line_MHz": 24.2}, "In": {"Vzz_1e21_V_per_m2": 10.3, "asymmetry": 0.91, "isotope": "115In", "quadrupole_coupling_size_MHz": 192, "highest_NQR_line_MHz": 29.8}, "Ga": {"Vzz_1e21_V_per_m2": 2.65, "asymmetry": 0.89, "Vzz_axis": "at 74° to its shortest bond (to Pd)", "isotope": "69Ga", "quadrupole_coupling_size_MHz": 10.9, "highest_NQR_line_MHz": 6.15}}}, "structure": {"cell": {"a": 4.642, "b": 6.601, "c": 6.823, "alpha": 113, "beta": 106.89, "gamma": 97.23}, "sites": [["Pd", "1a", 0, 0, 0], ["Pd", "2i", 0.2552, 0.4575, 0.2924], ["Pd", "2i", 0.2625, 0.128, 0.4907], ["Pd", "2i", 0.3853, 0.6942, 0.0331], ["In", "2i", 0.3073, 0.8124, 0.6961], ["Ga", "2i", 0.0425, 0.2788, 0.8129]], "relaxed_in": "r²SCAN", "starting_structure": "a calculated one from the Alexandria database"}, "ground_state": {"method": "r²SCAN", "program": "our DFT code", "energy_above_hull_meV_per_atom": 66, "magnetic_order": "none"}, "notes_on_the_results": {"notes": ["By Löwdin's projections, Ga's p orbital along the axis of Vzz holds 0.70 electrons, and the two across it 0.72 each on average. These counts move charge from anions to cations, so they compare only between sites with like neighbours, and to about 0.03 electron. In our tests an imbalance of under 0.2 electron followed the gradient poorly.", "The gradient at Pd1, Pd2, Pd3 and Pd4 is what is left of large parts that cancel. In our repeats of gradients over 0.3 × 10²¹ V/m² that passed our other checks, our DFT code's and VASP's sizes differed by over a quarter at 3 of 36 sites of Pd and 12 of 55 of Pt.", "At Pd1, Pd2, Pd3, Pd4 and In, a coarser mesh of k-points may change the gradient by up to a quarter, or by 0.04 × 10²¹ V/m² where it is small.", "Where the asymmetry is near 1, Vzz's sign and axis say little."]}, "run_times": {"this_property": ["Our DFT code, r²SCAN single point with electric field gradients, 2 runs (11 atoms): 39 s (588 k-points) and 48 s (1,134 k-points) on 16 vCPUs (Intel Xeon).", "Our DFT code, r²SCAN single point (11 atoms, 588 k-points): 37 s on 16 vCPUs (Intel Xeon).", "Together these used 33 vCPU-minutes."]}}